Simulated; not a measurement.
{"property": "hyperfine couplings of a paramagnetic defect, as ESR and ENDOR would see them", "host": "cubic BN", "formula": "BN", "defect": "C on a site of N next to a vacancy of N", "symbol": "C_N–v_N", "charge": -1, "spin_S": "1/2", "method": "Every coupling is calculated by DFT, and not measured, in the plane-wave PAW program VASP 6.6.1 (a patched build), with the tensors as in Szász, Hornos, Marsman and Gali (Phys. Rev. B 88, 075202). Each is under its method's name: the screened hybrid HSE06; DD-PBE0, an unscreened hybrid with a share of 1/ε∞ = 0.224 of exact exchange (with ε∞ from r²SCAN in our DFT code); the meta-GGA r²SCAN; or the GGA PBEsol. With less exact exchange a trapped carrier tends to spread further. The cell has 216 sites, on r²SCAN's lattice from our DFT code, with the Γ point alone, a cutoff of 400 eV and the PAW files B, C and N. The starting structure and the spin came from an earlier search over sites, shapes and spins, in r²SCAN and HSE06 in our DFT code. HSE06 relaxed it at that spin, aiming at forces under 0.05 eV/Å. Each method was then made self-consistent at that one structure and spin, from HSE06's orbitals. The contact term includes VASP's perturbative term for the core's polarisation at B, C and N, which VASP finds with a GGA's potential in every method. The calculation is scalar-relativistic, with no spin–orbit coupling, and so has no g shift and no orbital term. It has no vibrations either. Nuclear spins, moments and abundances are from EasySpin's table, after Stone (IAEA INDC(NDS)-0658 and 0650).", "lab_check": "For nuclei other than transition-metal guests' own, the method passed its check against 73 measured couplings of 45 centres: HSE06's median error in a coupling's size was 7%, with 65 within 30%. DD-PBE0's was 7%, r²SCAN's 10% and PBEsol's 19%. HSE06's median error in 16 measured quadrupole couplings' sizes was 8%, and 58 of 71 centres had the point group of their source's model. Signs weren't checked, and many of the measured values were read from abstracts or from others' tables. Another 8 measured centres have no finished calculation.", "known_error": "In tests in HSE06 on a few centres, the largest coupling of the atom with the most spin changed by up to 7% in a cell twice as large (5 centres, in SiC, AlN, Si₃N₄ and HfO₂), by up to 3% with a higher cutoff and finer grids (9 centres), and by under 1% when relaxed further (10). In the first two of those tests, weaker couplings changed by up to 11% and 6%. All of those were at the Γ point. For five more centres in smaller cells of InGaZnO₄, In₂O₃ and ZnO, three of them at a mean-value point, the higher cutoff and finer grids changed none by over 4%. In narrower gaps the spin reaches further, and the errors are larger: for Se⁺ in Si, in PBEsol, 512 sites on a mesh changed the nearest Si's coupling by about 20%, and a weaker one by over a factor of two. Each PAW file was tested on a few small radicals or free ions, against all-electron X2C in PySCF in the same functional, with the coupling's operator by our own code. Each isotope below has VASP's error in a for the worst test with s-like spin, and for the worst with pure p or d spin, whose a comes from polarisation alone, where there was such a test. Those errors are percentages of the all-electron HSE06 value, and a positive one lies on the side away from zero. With p or d spin, much of r²SCAN's and PBEsol's difference from HSE06 in a is this error in the core's treatment, so b and the atoms' spins compare the functionals more fairly. The field gradients weren't tested in that way. Quadrupole couplings of B, Zn, Ga, Ge and In may be somewhat off. Searching 61 defects again, with three times the random moves, found a lower state at 7 of their 183 stable charges (4%).", "definitions": "Couplings are for H = S·A·I, with the state's whole spin S, and include the sign of the isotope's magnetic moment. The isotropic part a is the contact term. The axial part b is half of the dipolar principal value of largest size, so an axial tensor has a + 2b along its axis and a − b across it. At g = 2, 28.0 MHz splits a line by 1 mT. Vzz is the electric field gradient's principal value of largest size, and η is |Vxx − Vyy|/|Vzz|. In the methods other than HSE06, b and Vzz are from the principal values whose axes lie nearest to HSE06's. An atom's spin is the net spin, in electrons, of all the space that is nearer to it than to any other atom, so a vacancy's is shared among its neighbours. The parts by angular momentum are those within its PAW sphere, which misses much of a diffuse orbital and can take in some of a neighbour's. Places are in Å from the defect's middle. They and the axes are in the Cartesian frame of the primitive cell below. A small v is a vacancy.", "structure_in_HSE06": {"in_words": "One C lies on a 4-fold site of N, with 4 B at 1.56 to 1.59 Å. A 4-fold site of N is empty, 2.49 Å from the C.", "atoms_as_element_x_y_z_spin": ["C 0.88 -0.88 0.00 0.00", "B -1.70 0.04 -0.99 0.17", "B -0.04 1.71 -1.00 0.17", "B 0.02 -1.81 -0.90 0.00", "B 1.81 -0.02 -0.90 0.00", "B 0.03 -0.03 1.00 0.13", "B 1.80 -1.80 0.90 0.00", "B -1.76 1.75 0.99 0.30"]}, "spin_on_all_atoms_by_element": {"HSE06": {"B": 0.85, "C": 0.0, "N": 0.15}, "DD-PBE0": {"B": 0.85, "C": 0.0, "N": 0.15}, "r²SCAN": {"B": 0.86, "C": 0.0, "N": 0.14}, "PBEsol": {"B": 0.83, "C": 0.0, "N": 0.16}}, "isotopes": {"¹³C": {"I": "1/2", "γ/2π_MHz/T": 10.708, "natural_abundance_percent": 1.07, "tests_on_radicals": {"with s-like spin": {"all_electron_a_in_HSE06_MHz": 288, "VASP's_error_percent": {"HSE06": 1, "r²SCAN": 9, "PBEsol": 5}}, "with pure p spin": {"all_electron_a_in_HSE06_MHz": 83.2, "VASP's_error_percent": {"HSE06": 5, "r²SCAN": 40, "PBEsol": 19}}, "VASP's_error_in_b_in_HSE06_percent": 3}}, "¹¹B": {"I": "3/2", "γ/2π_MHz/T": 13.663, "Q_barn": 0.04059, "natural_abundance_percent": 80.1, "tests_on_radicals": {"with s-like spin": {"all_electron_a_in_HSE06_MHz": 375, "VASP's_error_percent": {"HSE06": 1, "r²SCAN": 2, "PBEsol": 4}}, "with pure p spin": {"all_electron_a_in_HSE06_MHz": -22.0, "VASP's_error_percent": {"HSE06": 99, "r²SCAN": -81, "PBEsol": 5}}, "VASP's_error_in_b_in_HSE06_percent": 2}}, "¹⁴N": {"I": "1", "γ/2π_MHz/T": 3.078, "Q_barn": 0.02044, "natural_abundance_percent": 99.632, "tests_on_radicals": {"with s-like spin": {"all_electron_a_in_HSE06_MHz": 127, "VASP's_error_percent": {"HSE06": 2, "r²SCAN": 13, "PBEsol": 5}}, "with pure p spin": {"all_electron_a_in_HSE06_MHz": 26.2, "VASP's_error_percent": {"HSE06": 6, "r²SCAN": 67, "PBEsol": 22}}, "VASP's_error_in_b_in_HSE06_percent": 3}}}, "about_the_shells": "No symmetry was imposed on the runs. The approximate point group has those of the crystal's operations that keep the nearby atoms within 0.07 Å (0.2 Å in a flexible network, if its bonds match), and the main spins and their couplings within 15%, in HSE06 or on a mesh if one was run. Spins and tensors are averaged over it, since the supercell and its k-point often have less symmetry than the defect. Where they split like nuclei by more than that, the group found is too low. A shell is the nuclei of one element that lie about as far from the defect's middle and whose principal values match within about 5% of the largest, by symmetry or by chance. Its values are their mean, and its place, neighbours and axis are those of one of them. Only the defect's own atoms, those with the most spin and the most strongly coupled are given, and none that lies nearly as close to the defect's image in the next cell. The values are for one frozen structure, whose spin can be gathered on fewer atoms than ESR finds. A real centre that hops or tunnels between like distortions shows their average, and one on another of the host's sites may differ.", "approximate_point_group": "Cs", "shells": [{"nucleus": "¹³C", "count": 1, "role": "the defect's own", "place_Å": "0.88 -0.88 0.00", "from_the_nearest_atom_with_the_most_spin_Å": 3.86, "neighbours": "4 B at 1.56 to 1.59 Å", "spin_on_each_atom": {"HSE06": -0.001, "DD-PBE0": -0.001, "r²SCAN": -0.002, "PBEsol": 0.001}, "isotropic_a_MHz": {"HSE06": -3.32, "DD-PBE0": -3.26, "r²SCAN": -3.88, "PBEsol": -2.88}, "core's_part_of_a_in_HSE06_MHz": -0.02, "axial_b_MHz": {"HSE06": 0.66, "DD-PBE0": 0.67, "r²SCAN": 0.71, "PBEsol": 0.76}, "principal_values_in_HSE06_MHz": [-4.08, -3.88, -2.0], "axis_of_b_in_HSE06": "-0.02 0.02 1.00"}, {"nucleus": "¹¹B", "count": 1, "role": "the one with the most spin in HSE06", "place_Å": "-1.76 1.75 0.99", "neighbours": "3 N at 1.53 to 1.60 Å", "spin_on_each_atom": {"HSE06": 0.297, "DD-PBE0": 0.296, "r²SCAN": 0.308, "PBEsol": 0.259}, "spin_in_its_sphere_in_HSE06": {"s": 0.042, "p": 0.151}, "isotropic_a_MHz": {"HSE06": 193, "DD-PBE0": 191, "r²SCAN": 228, "PBEsol": 161}, "core's_part_of_a_in_HSE06_MHz": -24.2, "axial_b_MHz": {"HSE06": 20.5, "DD-PBE0": 20.4, "r²SCAN": 21.7, "PBEsol": 17.9}, "principal_values_in_HSE06_MHz": [234, 173, 171], "axis_of_b_in_HSE06": "0.64 -0.64 -0.44", "quadrupole_coupling_eQVzz/h_MHz": {"HSE06": 0.39, "DD-PBE0": 0.39, "r²SCAN": 0.41, "PBEsol": 0.33}, "η_in_HSE06": 0.98}, {"nucleus": "¹¹B", "count": 2, "place_Å": "-1.70 0.04 -0.99", "from_the_nearest_atom_with_the_most_spin_Å": 2.62, "neighbours": "3 N at 1.53 to 1.64 Å", "spin_on_each_atom": {"HSE06": 0.165, "DD-PBE0": 0.165, "r²SCAN": 0.168, "PBEsol": 0.167}, "spin_in_its_sphere_in_HSE06": {"s": 0.023, "p": 0.077}, "isotropic_a_MHz": {"HSE06": 109, "DD-PBE0": 109, "r²SCAN": 127, "PBEsol": 107}, "core's_part_of_a_in_HSE06_MHz": -12.0, "axial_b_MHz": {"HSE06": 12.1, "DD-PBE0": 12.2, "r²SCAN": 13.0, "PBEsol": 11.8}, "principal_values_in_HSE06_MHz": [133, 97.9, 96.1], "axis_of_b_in_HSE06": "0.69 0.67 0.26", "quadrupole_coupling_eQVzz/h_MHz": {"HSE06": -0.69, "DD-PBE0": -0.69, "r²SCAN": -0.67, "PBEsol": -0.65}, "η_in_HSE06": 0.62}, {"nucleus": "¹¹B", "count": 1, "place_Å": "0.03 -0.03 1.00", "from_the_nearest_atom_with_the_most_spin_Å": 2.53, "neighbours": "2 N at 1.53 to 1.54 Å and 1 C at 1.56 Å", "spin_on_each_atom": {"HSE06": 0.126, "DD-PBE0": 0.127, "r²SCAN": 0.123, "PBEsol": 0.134}, "spin_in_its_sphere_in_HSE06": {"s": 0.015, "p": 0.052}, "isotropic_a_MHz": {"HSE06": 71.8, "DD-PBE0": 72.5, "r²SCAN": 83.8, "PBEsol": 75.6}, "core's_part_of_a_in_HSE06_MHz": -7.5, "axial_b_MHz": {"HSE06": 7.93, "DD-PBE0": 8.03, "r²SCAN": 8.06, "PBEsol": 8.58}, "principal_values_in_HSE06_MHz": [87.7, 65.2, 62.6], "axis_of_b_in_HSE06": "-0.64 0.64 -0.44", "quadrupole_coupling_eQVzz/h_MHz": {"HSE06": 2.45, "DD-PBE0": 2.43, "r²SCAN": 2.4, "PBEsol": 2.17}, "η_in_HSE06": 0.83}, {"nucleus": "¹¹B", "count": 2, "place_Å": "-1.78 3.59 2.72", "from_the_nearest_atom_with_the_most_spin_Å": 2.52, "neighbours": "4 N at 1.55 to 1.56 Å", "spin_on_each_atom": {"HSE06": 0.011, "DD-PBE0": 0.011, "r²SCAN": 0.011, "PBEsol": 0.011}, "spin_in_its_sphere_in_HSE06": {"s": 0.002, "p": 0.006}, "isotropic_a_MHz": {"HSE06": 11.0, "DD-PBE0": 10.9, "r²SCAN": 12.4, "PBEsol": 9.81}, "core's_part_of_a_in_HSE06_MHz": -0.98, "axial_b_MHz": {"HSE06": 1.25, "DD-PBE0": 1.24, "r²SCAN": 1.31, "PBEsol": 1.12}, "principal_values_in_HSE06_MHz": [13.5, 9.87, 9.59], "axis_of_b_in_HSE06": "0.66 -0.51 -0.55", "quadrupole_coupling_eQVzz/h_MHz": {"HSE06": -0.1, "DD-PBE0": -0.1, "r²SCAN": -0.11, "PBEsol": -0.09}}, {"nucleus": "¹⁴N", "count": 2, "place_Å": "0.93 0.88 -1.85", "from_the_nearest_atom_with_the_most_spin_Å": 4.01, "neighbours": "4 B at 1.53 to 1.58 Å", "spin_on_each_atom": {"HSE06": 0.019, "DD-PBE0": 0.019, "r²SCAN": 0.019, "PBEsol": 0.019}, "spin_in_its_sphere_in_HSE06": {"s": 0.003, "p": 0.009}, "isotropic_a_MHz": {"HSE06": 9.64, "DD-PBE0": 9.59, "r²SCAN": 10.8, "PBEsol": 9.71}, "core's_part_of_a_in_HSE06_MHz": -0.58, "axial_b_MHz": {"HSE06": 1.05, "DD-PBE0": 1.04, "r²SCAN": 1.06, "PBEsol": 1.02}, "principal_values_in_HSE06_MHz": [11.7, 8.65, 8.55], "axis_of_b_in_HSE06": "0.82 -0.03 -0.57", "quadrupole_coupling_eQVzz/h_MHz": {"HSE06": 0.33, "DD-PBE0": 0.33, "r²SCAN": 0.35, "PBEsol": 0.32}, "η_in_HSE06": 0.68}, {"nucleus": "¹¹B", "count": 2, "place_Å": "-1.78 -1.83 -2.72", "from_the_nearest_atom_with_the_most_spin_Å": 5.16, "neighbours": "4 N at 1.54 to 1.57 Å", "spin_on_each_atom": {"HSE06": 0.009, "DD-PBE0": 0.009, "r²SCAN": 0.009, "PBEsol": 0.009}, "spin_in_its_sphere_in_HSE06": {"s": 0.002, "p": 0.005}, "isotropic_a_MHz": {"HSE06": 8.22, "DD-PBE0": 8.23, "r²SCAN": 9.31, "PBEsol": 8.2}, "core's_part_of_a_in_HSE06_MHz": -0.88, "axial_b_MHz": {"HSE06": 1.07, "DD-PBE0": 1.07, "r²SCAN": 1.13, "PBEsol": 1.12}, "principal_values_in_HSE06_MHz": [10.4, 7.25, 7.05], "axis_of_b_in_HSE06": "0.64 0.52 0.57", "quadrupole_coupling_eQVzz/h_MHz": {"HSE06": -0.31, "DD-PBE0": -0.31, "r²SCAN": -0.31, "PBEsol": -0.29}, "η_in_HSE06": 0.11}, {"nucleus": "¹¹B", "count": 1, "place_Å": "0.03 -0.03 -2.73", "from_the_nearest_atom_with_the_most_spin_Å": 4.5, "neighbours": "4 N at 1.55 to 1.57 Å", "spin_on_each_atom": {"HSE06": 0.006, "DD-PBE0": 0.006, "r²SCAN": 0.005, "PBEsol": 0.006}, "spin_in_its_sphere_in_HSE06": {"s": 0.001, "p": 0.001}, "isotropic_a_MHz": {"HSE06": 7.56, "DD-PBE0": 7.55, "r²SCAN": 8.5, "PBEsol": 7.49}, "core's_part_of_a_in_HSE06_MHz": 0.04, "axial_b_MHz": {"HSE06": 0.85, "DD-PBE0": 0.85, "r²SCAN": 0.83, "PBEsol": 0.82}, "principal_values_in_HSE06_MHz": [9.26, 6.75, 6.67], "axis_of_b_in_HSE06": "-0.28 0.28 0.92", "quadrupole_coupling_eQVzz/h_MHz": {"HSE06": -0.24, "DD-PBE0": -0.24, "r²SCAN": -0.25, "PBEsol": -0.22}, "η_in_HSE06": 0.64}], "agreement_between_methods": {"about": "Each is against HSE06. The overlap is 1 − Σ|s − s′|/Σ(|s| + |s′|) over all atoms, and is 1 where their spins are the same. The counts and the mean are over the shells above that have a principal value of 5 MHz or more in HSE06, and the mean is of the changes' sizes, in the principal value whose axis lies nearest to that of HSE06's largest. DD-PBE0 has nearly HSE06's share of exact exchange in this host, so their agreement is little test.", "DD-PBE0": {"overlap_of_the_atoms'_spins": 1.0, "shells_with_the_same_sign_of_a": "7 of 7", "same_strongest_shell": true, "mean_change_in_the_largest_principal_value_percent": 0}, "r²SCAN": {"overlap_of_the_atoms'_spins": 0.98, "shells_with_the_same_sign_of_a": "7 of 7", "same_strongest_shell": true, "mean_change_in_the_largest_principal_value_percent": 13}, "PBEsol": {"overlap_of_the_atoms'_spins": 0.96, "shells_with_the_same_sign_of_a": "7 of 7", "same_strongest_shell": true, "mean_change_in_the_largest_principal_value_percent": 5}}, "host_crystal": {"space_group": "F-43m", "primitive_cell_Å": ["1.8049 -1.8049 0.0000", "-1.8049 0.0000 -1.8049", "1.8049 1.8049 0.0000"], "supercell_matrix": [[-3, 0, 3], [-3, 0, -3], [-3, -6, -3]], "nearest_image_Å": 10.8}, "run_times": ["a rough start in PBEsol or PBEsol+U, an HSE06 relaxation, and the couplings in HSE06 and then in the three other methods, in VASP (215 atoms): 1,505 s on 16 vCPUs (AMD EPYC)."]}